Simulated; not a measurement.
{"formula": "InBr3", "space_group": "R-3", "property": "point defect", "of": {"defect": "Zn on In's site"}, "method": {"name": "DD-RSH-CAM supercell at one k-point, with the atoms held where r²SCAN+rVV10 left them after a search in PBEsol, and corrected for its size", "program": "VASP 6.6.1, with our DFT code for the band gap and the permittivities, and pydefect 0.10.1 for the correction", "known_error": "Four deep acceptors' levels were 0.4 to 1.2 eV deeper than measured."}, "notes": ["Charges from +1 to −1 were calculated, in a supercell of 48 atoms whose images lie 12.0 Å apart. There, at one mean-value k-point, away from Γ, VASP relaxed eleven defect structures with PBEsol, and then, with r²SCAN+rVV10, the best at each charge that the defect held. A relaxation stops, often at its first step in the second functional, once it is predicted to gain under 4 meV more in the first or 8 meV in the second, and that gain is counted. One that runs out of steps may have up to 50 meV left. The size correction (after Kumagai and Oba) uses a static permittivity of 4.3 to 8.5 by axis.", "This Zn has no valence electron left to give once the defect's charge is −1, so at +1 the further holes are on the host's atoms. Only the nearest neighbours are listed, so longer bonds may be left out.", "The remaining notes are on the crystal's structure and ground state.", "The gap of a halide in r²SCAN+rVV10 is typically 25 to 35% too narrow, by our tests."], "caution": "Some of these results are doubtful; see the notes after them.", "structure": {"cell": {"a": 6.721, "c": 18.9}, "sites": [["In", "6c", 0, 0, 0.1662], ["Br", "18f", 0.0011, 0.3467, 0.418]], "relaxed_in": "r²SCAN+rVV10", "starting_structure": "a calculated one from the Open Quantum Materials Database"}, "values": {"host_band_gap_eV": 5.09, "stable_charges": [1, -1], "further_charges_may_be_stable": true, "transition_levels": [{"charges": "+1/-1", "above_valence_band_eV": 1.65, "below_conduction_band_eV": 3.43}]}, "ground_state": {"method": "r²SCAN+rVV10", "program": "our DFT code", "energy_above_hull_meV_per_atom": 0, "magnetic_order": "none"}, "notes_on_the_results": {"notes": ["VASP then ran DD-RSH-CAM on three of the defect's structures and on the perfect cell, with the atoms held. Those are the states that were stable in r²SCAN or might become so, and the hybrid hasn't tested any other charge. The valence-band top is the perfect cell's highest level, moved by r²SCAN's step from its k-point to the true top, and the gap of 5.1 eV is DD-RSH-CAM's by our DFT code. DD-RSH-CAM's share of exact exchange falls from 100% at short range to 26% at long range, which is the inverse of the crystal's electronic permittivity, and is half way between at 0.4 Å.", "As the Fermi level rises through the gap, the defect's charge goes from +1 to −1. (+1/−1) lies 1.65 eV above the valence-band top and 3.43 eV below the conduction-band bottom. It takes more than one electron at once, but there the charge 0 lies 0.06 eV higher, so near that a negative U isn't shown.", "Counting from the valence-band top, the study from r²SCAN+rVV10's energies, in HSE06's gap of 3.8 eV, has (+1/0) at 0.68 eV; (0/−1) at 0.92 eV. That puts (+1/0) 3.12 eV and (0/−1) 2.88 eV below HSE06's conduction-band bottom.", "At a charge of −1, it has 6 Br at 2.59 to 2.64 Å, where In had 6 Br at 2.69 Å. At a charge of +1, it has 4 Br at 2.41 to 2.53 Å, where In had 6 Br at 2.69 Å (of which 2 Br are now 3.33 to 3.35 Å away), and lies 0.6 Å off the site, and one Br atom has moved 1.2 Å off its site, and two Br have formed a bond of 2.31 Å.", "At a charge of +1, DD-RSH-CAM leaves a force of 0.8 eV/Å, net of any in the perfect cell, on an atom, so that state might gain up to some tenths of an eV by relaxing."]}, "run_times": {"this_property": ["Our DFT code, r²SCAN DFPT permittivity and Born charges with their ground state (8 atoms, 50 k-points, further k-points of its own for the field's response): 15 s on 16 vCPUs (Intel Xeon).", "Our DFT code, RPA@r²SCAN dielectric matrix at one q-point with its ground state (8 atoms, 4 k-points, 1,028 empty bands, 150 eV screening cutoff): 24 s on 16 vCPUs (Intel Xeon).", "Our DFT code, DD-RSH-CAM single point (8 atoms, 25 k-points): 22 s on 16 vCPUs (Intel Xeon).", "Our DFT code, DD-RSH-CAM's screened stand-in single point with band energies (8 atoms, 25 k-points, bands at 5 k-points): 59 s on 16 vCPUs (Intel Xeon).", "Our DFT code, r²SCAN single point, 2 runs (8 atoms): 6 s (50 k-points) and 9 s (196 k-points) on 4 vCPUs (Intel Xeon).", "Our DFT code, r²SCAN single point with band energies, 4 runs (8 atoms): from 6 s (50 k-points, bands at 18 k-points) to 8 s (50 k-points, bands at 41 k-points) on 4 vCPUs (Intel Xeon), summing to 27 s.", "Our DFT code, HSE06 single point with band energies (8 atoms, 25 k-points, bands at 5 k-points): 52 s on 16 vCPUs (Intel Xeon).", "Our DFT code, r²SCAN DFPT Γ-point phonons, permittivity and Born charges with their ground state (8 atoms, 50 k-points, further k-points of its own for the field's response): 34 s on 16 vCPUs (Intel Xeon).", "pydefect, finite-size charge corrections, 12 runs: 2 to 4 s each on 4 vCPUs, summing to 31 s.", "Its runs, timed or not, include those on the perfect crystal, and the semilocal search for the defect's structures."]}}